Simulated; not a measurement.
{"formula": "LiNbO3", "space_group": "R3c", "property": "Raman spectrum", "method": {"name": "harmonic modes at Γ, from force constants, Born charges and Raman tensors by perturbation theory in r²SCAN, with Placzek's formula for a powder's areas at 532 nm and 300 K, off resonance", "program": "The DFT code, with our own scripts for the modes, their symmetries and their areas", "known_error": "In our tests on 40 insulators, half of 110 measured Raman lines were met within 1.4%, and nine in ten within 7%; the line of largest area was the one that is measured strongest in 8 of 10 crystals (whose spectra we took from memory), and no efficiency was set against a measured one."}, "notes": ["Strongest means of largest area. Widths aren't calculated, and a narrow line may stand taller.", "Polar modes are given at their transverse frequencies, with only the Raman area that is scattered near those. Their longitudinal and oblique waves scatter at other frequencies, and are left out of the lines, the total and the shares.", "Stability away from Γ wasn't calculated.", "The remaining notes are on the crystal's structure and ground state.", "In a wide-gap oxide of Ti, V, Nb, Ta, Mo or W, the gap in r²SCAN is typically 0 to 15% below the measured edge of absorption, by our tests."], "structure": {"cell": {"a": 5.138, "c": 13.885}, "sites": [["Li", "6a", 0, 0, 0], ["Nb", "6a", 0, 0, 0.218], ["O", "18b", 0.0448, 0.3436, 0.281]], "relaxed_in": "r²SCAN", "starting_structure": "a measured one from the Crystallography Open Database"}, "values": {"lines_allowed_by_symmetry": 13, "strongest_line_cm-1": 629, "strongest_line_percent_of_area": 21, "strongest_line_efficiency_1e-9_per_cm_per_sr": 1100, "total_efficiency_1e-9_per_cm_per_sr": 5400, "lines": [{"frequency_cm-1": 156, "symmetry": "E", "area_percent_of_strongest": 65, "kinetic_energy_and_motion": "O 70%, Nb 27%"}, {"frequency_cm-1": 230, "symmetry": "E", "area_percent_of_strongest": 46, "kinetic_energy_and_motion": "O 47%, Nb 45%"}, {"frequency_cm-1": 252, "symmetry": "A1", "area_percent_of_strongest": 79, "kinetic_energy_and_motion": "O 67%, Nb 20%"}, {"frequency_cm-1": 267, "symmetry": "E", "area_percent_of_strongest": 30, "kinetic_energy_and_motion": "O 87%"}, {"frequency_cm-1": 277, "symmetry": "A1", "area_percent_of_strongest": 32, "kinetic_energy_and_motion": "Li 76%"}, {"frequency_cm-1": 317, "symmetry": "E", "area_percent_of_strongest": 33, "kinetic_energy_and_motion": "O 53%, Nb 28%, Li 19%"}, {"frequency_cm-1": 429, "symmetry": "E", "area_percent_of_strongest": 17, "kinetic_energy_and_motion": "O 99%"}, {"frequency_cm-1": 579, "symmetry": "E", "area_percent_of_strongest": 51, "kinetic_energy_and_motion": "O 95%; stretches Nb–O"}, {"frequency_cm-1": 629, "symmetry": "A1", "area_percent_of_strongest": 100, "kinetic_energy_and_motion": "O 97%; stretches Nb–O"}], "other_lines_cm-1": [344, 357, 370, 669], "optical_modes_by_where_symmetry_allows_them": {"Raman and infrared": "4A1 + 9E", "neither Raman nor infrared": "5A2"}, "mean_electronic_permittivity": 4.9}, "measured": ["Measured: electronic permittivity 4.5 (single crystal, at 1060 nm, square of refractive index at 1.06 um)."], "ground_state": {"method": "r²SCAN", "program": "dft", "energy_above_hull_meV_per_atom": 0, "magnetic_order": "none"}, "notes_on_the_results": {"notes": ["Of the 13 lines, 9 are described in full. What is described has about 96% of the area, and takes in the 8 strongest.", "This crystal's measured lines, matched by symmetry and order, are as quoted by Singh et al. (arXiv:2210.14120)."]}, "run_times": {"this_property": ["r²SCAN DFPT Γ-point phonons, permittivity and Born charges with their ground state (10 atoms, 108 k-points, 144-point k-mesh for the field's response in a reduced basis): 69 s on 16 vCPUs (AMD EPYC).", "r²SCAN DFPT Raman tensors and χ⁽²⁾ with their ground state (10 atoms, 3×3×3 k-mesh, 6×6×6 k-mesh for the field's response in a reduced basis): 1.9 min on 16 vCPUs (AMD EPYC).", "Together these used 50 vCPU-minutes."]}}